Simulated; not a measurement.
{"formula": "Fe5Ir", "space_group": "Cmmm", "property": "relaxed structure and formation energy", "method": {"name": "r²SCAN", "program": "dft", "known_error": "On magnetic metals in our tests, it missed measured formation enthalpies by 0.08 eV per atom and volumes by 2% on average. Its competing phases and elements may have used one too. Put on one zero, their energies agreed within 0.13 meV per atom in nine of ten, but about one magnetic run in fifty ended in another state."}, "notes": ["A learned potential took the relaxation's first steps, and DFT finished it. No distortion of lower symmetry was looked for, except any that an order of spins or orbitals brings, so the crystal may be unstable against one.", "The values with spin–orbit coupling rest on a further run, with no atom moved and the spins started along c. All the others leave it out.", "The hull is built from a list of measured and predicted phases of these elements, in the same method. Most of those were relaxed by a learned potential and then loosely by DFT, which in a few left the potential's cell as it was.", "In our tests the cohesive energies of 22 transition metals missed by 0.4 eV per atom on average, and a compound carries its elements' errors in proportion.", "The states at the Fermi level are averaged over about 0.1 eV.", "A label such as Fe1 counts that element's sites, in the structure's order.", "The formation energy is relative to ferromagnetic bcc Fe and fcc Ir.", "Our list of phases has no other structure of this formula, so none was compared.", "r²SCAN puts the magnetic metals Cr, Fe and Co too low in energy beside many of their compounds, so one that has been made can seem unstable, most of all where that element is among its competing phases. In our tests, the formation energies of CoSb, Co₂P, Zr₂Co, HfCo₂, FeGe, FeSi and Cr₃Si lay about 0.1 to 0.2 eV per atom above measured ones, but those of Pt's alloys with Cr or Fe (CrPt₃, FePt, FePt₃ and Fe₃Pt) lay about as far below.", "The magnetic orders were compared without spin–orbit coupling, which is strong on Ir, and can change which is lowest.", "r²SCAN can give a metal moments that are too large, or that the real one lacks, and can choose the wrong order."], "structure": {"cell": {"a": 4.121, "b": 8.767, "c": 4.106}, "sites": [["Fe", "2a", 0, 0, 0], ["Fe", "4i", 0, 0.3301, 0], ["Fe", "4j", 0, 0.168, 0.5], ["Ir", "2c", 0.5, 0, 0.5]], "relaxed_in": "r²SCAN", "before_relaxation": {"source": "a calculated one from the Alexandria database", "space_group": "Cmmm", "cell": {"a": 4.119, "b": 8.76, "c": 4.125}, "sites": [["Fe", "2a", 0, 0, 0], ["Fe", "4i", 0, 0.3298, 0], ["Fe", "4j", 0, 0.1695, 0.5], ["Ir", "2c", 0.5, 0, 0.5]]}}, "values": {"formation_energy_eV_per_atom": -0.119, "energy_above_hull_meV_per_atom": 2, "cohesive_energy_eV_per_atom": 5.19, "band_gap_eV": 0.0, "states_at_fermi_level_per_eV_per_atom": 0.47, "unenhanced_sommerfeld_coefficient_mJ_per_K2_per_mol_of_atoms": 1.12, "density_g_per_cm3": 10.55, "volume_Å3_per_atom": 12.36, "magnetic_order": "ferromagnetic", "kind_of_order_is_decided_in_this_method": true, "net_moment_μB_per_formula_unit": 14.63, "formation_energy_with_spin_orbit_eV_per_atom": -0.12, "band_gap_with_spin_orbit_eV": 0.0, "states_at_fermi_level_with_spin_orbit_per_eV_per_atom": 0.49, "dimensions_of_bonding": 3, "is_polar": false, "nearest_neighbours_Å": {"Fe–Fe": 2.49, "Fe–Ir": 2.53}, "neighbours": {"Fe1": "10 Fe (4 at 2.53, 4 at 2.54 and 2 at 2.89 Å) and 4 Ir at 2.91 Å", "Fe2": "12 Fe (6 at 2.49 to 2.54 and 6 at 2.89 to 2.98 Å) and 2 Ir at 2.54 Å", "Fe3": "11 Fe (6 at 2.50 to 2.53 and 5 at 2.91 to 2.94 Å) and 3 Ir (2 at 2.53 and 1 at 2.91 Å)", "Ir": "14 Fe (4 at 2.53, 4 at 2.54 and 6 at 2.91 Å)"}, "lowest_mixture_of_other_formulas": [{"formula": "Fe13Ir3", "space_group": "P4/mmm", "share_of_atoms": 0.667, "formation_energy_eV_per_atom": -0.133, "structure_is_by_analogy": true}, {"formula": "Fe7Ir", "space_group": "Im-3m", "share_of_atoms": 0.333, "formation_energy_eV_per_atom": -0.096, "structure_is_by_analogy": true}], "energy_above_that_mixture_meV_per_atom": 2}, "notes_on_the_results": {"notes": ["The relaxed crystal is itself among the listed phases, one from Alexandria."]}, "run_times": {"relaxation_and_ground_state": ["The learned potential PET-OMat, first guess at the structure, which DFT may not use (6 atoms): 10 s on 4 vCPUs (Intel Xeon).", "r²SCAN single point, 11 runs (6 atoms): from 7 s (144 k-points, spin-polarised) to 28 s (1,152 k-points, spin-polarised) on 4 vCPUs (AMD EPYC), summing to 2.9 min.", "r²SCAN single point, 21 runs (12 atoms, spin-polarised): from 7 s (300 k-points, light settings) to 23 s (600 k-points) on 16 vCPUs, summing to 4.4 min.", "r²SCAN relaxation, 5 runs (spin-polarised): from 9 s (6 atoms, 480 k-points, 5 steps) to 36 s (12 atoms, 280 k-points, 9 steps) on 16 vCPUs, summing to 88 s.", "r²SCAN single point (6 atoms, 640 k-points, spin-polarised, light settings): 32 s on 4 vCPUs (AMD EPYC).", "r²SCAN single point with band energies (6 atoms, 1,152 k-points, bands at 456 k-points, spin-polarised): 20 s on 16 vCPUs (AMD EPYC).", "r²SCAN single point with density of states (6 atoms, 256 k-points, 2,048-point k-mesh for the density of states, spin-polarised): 10 s on 16 vCPUs (AMD EPYC).", "r²SCAN+SOC single point with density of states (6 atoms, 256 k-points, 2,048-point k-mesh for the density of states): 67 s on 16 vCPUs (AMD EPYC).", "Together these used 2.2 vCPU-hours."]}}